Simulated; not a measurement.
{"formula": "KNaB12H12", "space_group": "P1", "property": "orbital make-up of the electronic states", "method": {"name": "r²SCAN, with Löwdin's projections of the states", "program": "our DFT code", "known_error": "In our tests on 61 crystals, our DFT code and VASP agreed within 0.05 eV on a centre and 1 point on a share nine times in ten, but another choice of orbitals often changes a share by 10 to 60% of itself, and typically moves a centre by 0.1 eV, or by 0.3 for an early metal's d and 0.7 for a metal's p."}, "notes": ["Our DFT code projects the states on free atoms' orbitals, made orthogonal by Löwdin's method, and our own script averages over energy, so counts and shares are approximate.", "A shell's centre is the mean energy of the middle 80% of its filled states, over all its element's atoms, and its marks are the means around their 10% and 90% points. Its count includes its share of the bonds, so a formally empty shell has one too.", "Energies are from the valence-band top, and states are counted down to −12 eV, or −17 for K 3p and B 2p. A shell may have gaps between its marks, so its centre is a mean and needn't be a level. Weight in a distant band can pull a mark far out, and the centre too.", "The shares of the highest filled and the lowest empty state are means over any states that are degenerate with them. Those within 0.3 eV can differ, since a flatter band nearby can outweigh that state.", "The remaining notes are on the crystal's structure and ground state.", "The gap in r²SCAN is typically 20 to 30% too narrow, by our tests."], "caution": "Some of these results are doubtful; see the notes after them.", "structure": {"cell": {"a": 7.023, "b": 7.057, "c": 11.754, "alpha": 88.26, "beta": 87.23, "gamma": 64.14}, "sites": [["K", "1a", 0.012, 0.0078, -0.0119], ["K", "1a", -0.1105, 0.8923, 0.4697], ["Na", "1a", 0.2668, 0.2159, 0.6867], ["Na", "1a", 0.5696, 0.5852, 0.1997], ["B", "1a", 0.0279, 0.4014, 0.2831], ["B", "1a", 0.0887, 0.1393, 0.2457], ["B", "1a", 0.1642, 0.2993, 0.1514], ["B", "1a", 0.1197, 0.1988, 0.3871], ["B", "1a", 0.2417, 0.4562, 0.2351], ["B", "1a", 0.2149, 0.3941, 0.3809], ["B", "1a", 0.4251, 0.7616, 0.6997], ["B", "1a", 0.3419, 0.0319, 0.1757], ["B", "1a", 0.4198, 0.6091, 0.8224], ["B", "1a", 0.3148, 0.9691, 0.3214], ["B", "1a", 0.4383, 0.2267, 0.1688], ["B", "1a", 0.4911, 0.8204, 0.8343], ["B", "1a", 0.528, 0.4846, 0.6893], ["B", "1a", 0.3913, 0.1273, 0.4045], ["B", "1a", 0.4676, 0.286, 0.3111], ["B", "1a", 0.6645, 0.6188, 0.6192], ["B", "1a", 0.6419, 0.8255, 0.7098], ["B", "1a", 0.5301, 0.0237, 0.2734], ["B", "1a", 0.6352, 0.5782, 0.9066], ["B", "1a", 0.6572, 0.3708, 0.8175], ["B", "1a", 0.7708, 0.7129, 0.8378], ["B", "1a", 0.807, 0.3775, 0.6927], ["B", "1a", 0.8774, 0.5892, 0.7048], ["B", "1a", 0.8735, 0.4362, 0.8263], ["H", "1a", -0.0458, 0.0867, 0.2231], ["H", "1a", 0.0836, 0.361, 0.0621], ["H", "1a", 0.0363, 0.3229, 0.8696], ["H", "1a", 0.0064, 0.1948, 0.4647], ["H", "1a", 0.2651, 0.8772, 0.6543], ["H", "1a", 0.2123, 0.6301, 0.2042], ["H", "1a", 0.2586, 0.6148, 0.8637], ["H", "1a", 0.1761, 0.5169, 0.4559], ["H", "1a", 0.3818, 0.9806, 0.8835], ["H", "1a", 0.445, 0.4058, 0.633], ["H", "1a", 0.388, 0.9042, 0.1017], ["H", "1a", 0.3409, 0.7971, 0.3534], ["H", "1a", 0.5509, 0.2367, 0.0913], ["H", "1a", 0.6745, 0.6324, 0.5178], ["H", "1a", 0.639, 0.9874, 0.6734], ["H", "1a", 0.4691, 0.0676, 0.4946], ["H", "1a", 0.6616, 0.2097, 0.855], ["H", "1a", 0.6283, 0.5607, 0.0081], ["H", "1a", 0.6027, 0.335, 0.3373], ["H", "1a", 0.7084, 0.8897, 0.268], ["H", "1a", 0.857, 0.7921, 0.8903], ["H", "1a", 0.9199, 0.218, 0.6447], ["H", "1a", 0.8519, 0.5382, 0.2908], ["H", "1a", 1.0393, 0.5847, 0.6642]], "relaxed_in": "r²SCAN", "starting_structure": "a calculated one from the Open Quantum Materials Database"}, "values": {"filled_shells": {"K 3p": {"electrons_per_atom": 6.0, "centre_eV": -11.84, "lower_mark_eV": -12.0, "upper_mark_eV": -11.7}, "B 2p": {"electrons_per_atom": 2.4, "centre_eV": -2.33, "lower_mark_eV": -7.8, "upper_mark_eV": -0.2}, "H 1s": {"electrons_per_atom": 1.0, "centre_eV": -2.55, "lower_mark_eV": -5.7, "upper_mark_eV": -0.3}}, "shares_within_0.3_eV_of_the_valence_band_top_percent": {"B 2p": 84, "H 1s": 14, "the rest": 1}, "shares_within_0.3_eV_of_the_conduction_band_bottom_percent": {"H 1s": 16, "B 2p": 10, "the rest": 73}, "shares_of_the_highest_filled_state_percent": {"B 2p": 87, "H 1s": 12, "the rest": 1}, "shares_of_the_lowest_empty_state_percent": {"H 1s": 16, "B 2p": 10, "the rest": 74}}, "ground_state": {"method": "r²SCAN", "program": "our DFT code", "energy_above_hull_meV_per_atom": 8, "magnetic_order": "none"}, "notes_on_the_results": {"notes": ["The highest energy at which K 3p holds most of the states is −11.73 eV, and the next band begins 2.35 eV above that.", "The rest of the states lies in shells that aren't named, such as most elements' outer s, or in no orbital, as between the atoms. At the conduction-band bottom it is so large that the named shells are a poor description. Most metals' empty p shells aren't projected on, so their neighbours' counts and shares take in part of that weight.", "The remaining notes are on the crystal's structure and ground state.", "The crystal's relaxation moved far from the starting structure."]}, "run_times": {"this_property": ["Our DFT code, r²SCAN single point with density of states (52 atoms, 48 k-points, 405-point k-mesh for the density of states): 6.6 min on 16 vCPUs (Intel Xeon)."]}}